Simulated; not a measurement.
{"material": "amorphous GeO₂", "defect": "Cd in place of Ge", "method": "These results are calculated by density functional theory, in the hybrid HSE06 unless a key names another functional. The film is modelled by 6 periodic cells, with no surface, which were chosen from 11 for a low energy and a wide gap. First the learned potential PET-MAD-S 1.6 quenched them from the melt at about 60 K/ps, with springs to keep hot anions from pairing. r²SCAN then aged each by keeping whichever of over 100 local disturbances lowered it, and r²SCAN+rVV10 relaxed it to zero stress. Plain r²SCAN then relaxed its atoms once more. Each site is a random Ge atom of a cell. The film only relaxes about the defect, and isn't melted or annealed with it, so an impurity that was there during growth may be bonded otherwise. Our plane-wave PAW DFT code relaxed each charge at fixed volume and spin, first in r²SCAN (500 eV) from distorted starts and from the neighbouring charges' structures, and then in HSE06 (450 eV) from the best of those, at the k-point (¼, ¼, ¼), with Γ too for the band edges. Spin–orbit coupling and zero-point motion are left out. Charged cells have Kumagai and Oba's correction, and vertical levels that of Gake et al., both in our own code, with the film's dielectric constants from perturbation theory in r²SCAN, at Γ in one to three of its cells. A carrier that is trapped away from the defect gets a point charge of its own, even in a neutral cell. Where such a neutral has one pair and no spin, the defect's point charge is shifted by the dipole of the ions' moves. With a distant carrier the correction is rough, and can be off by more than the error stated below.", "known_error": "In our tests, mostly on vacancies, H and main-group guests in oxides and nitrides, a site's thermodynamic level in HSE06 moved by 0.05 eV in VASP at the same structures (root mean square), by 0.2 in a cell four times as large, and by 0.2 with 60% more starts, which moved a mean of six sites by 0.1. Most hardly moved, and a few by 1 eV or more. Those starts moved HSE06's vertical levels by 0.4 eV, and formation energies in both HSE06 and r²SCAN by 0.2, apart from two sites in Si₃N₄. Where we compared them, HSE06's gaps of such cells lay from about 1.5 eV under measured ones (SiO₂ and AlN) to about 1 over (Nb₂O₅), so whether a level near an edge is in a real film's gap isn't settled.", "check_against_measurements": "In HSE06, eleven vertical levels in amorphous oxides were 0.9 eV from measured absorption, photoemission and detrapping energies (root mean square), which misses our bar of 0.6, though an absorption also has the attraction that these leave out. The error in a change was 1.2 eV, against 2.1 for predicting none. HSE06's thermodynamic levels in two silicate glasses failed against redox potentials in melts: under 80% of pairs were in order, and changes were worse than predicting none. A melt compensates each charge and these cells don't, and the errors follow the defect's charge, by about 1 eV for each unit.", "definitions": "A level is the Fermi level at which two relaxed charges are equal in energy, whatever barrier lies between them. A vertical level keeps the atoms of its first charge, and has no attraction between electron and hole. Each method's edges are its own highest filled and lowest empty levels of the same cell with nothing added. They can be tail states, and they and the film's own traps can lie on the miscoordinated atoms that a fast quench leaves. U is the level at which a charge gains an electron less that at which it loses one. It is given only at sites where every carrier is on or beside the defect, and the spin on the Cd changes in both steps with no bond between anions made or broken, so its mean needn't be the difference of the mean levels. A carrier counts as spread if under about half of it lies in a sphere of 15 atoms' volume. So small a cell can't hold a shallow, hydrogen-like state. A state with no unpaired electron is spin-restricted. Some vertical levels' final states were also tried with two unpaired electrons, of parallel or opposed spins, and the lowest that is on or beside the defect counts. Each method has its own state of each charge, which is the lowest that it found before any correction, except that one with a spread carrier has to be 0.7 eV lower to count, and one with a carrier trapped elsewhere 0.5 eV. Charges that weren't tried can be lower, as the film itself can trap further carriers. A bond is any contact within 0.45 Å of the covalent radii's sum that no third atom bridges at over 80°. But two cations, or two anions, that have two N or O neighbours in common count as bonded only if they share a filled orbital near the gap. Formation energies have the Fermi level at the method's own valence edge, and exchange atoms with hcp Cd and Ge. They leave out what the glass itself gained, where undoing the defect shows a gain. If the Cd held all the change, its formal valence would be the charge plus 4.", "charges_tried": ["0", "−1", "−2"], "sites": 6, "levels": [{"charges": "0/−1", "above_valence_edge_in_hse06_ev": {"mean": 3.37, "standard_deviation": 0.49, "sites": 6}, "below_conduction_edge_in_hse06_ev": {"mean": 1.85, "standard_deviation": 0.54, "sites": 6}, "above_valence_edge_by_site_in_hse06_ev": [3.48, 2.59, 3.77, 3.65, 2.96, 3.77], "above_valence_edge_in_r2scan_ev": {"mean": 2.27, "standard_deviation": 0.42, "sites": 6}, "notes_on_hse06": ["At all 6 sites the spin changes on the atoms beside the Cd, and hardly on the Cd itself."]}, {"charges": "−1/−2", "above_valence_edge_in_hse06_ev": {"mean": 3.0, "standard_deviation": 0.43, "sites": 6}, "below_conduction_edge_in_hse06_ev": {"mean": 2.23, "standard_deviation": 0.46, "sites": 6}, "above_valence_edge_by_site_in_hse06_ev": [2.78, 3.25, 3.03, 2.63, 2.57, 3.71], "above_valence_edge_in_r2scan_ev": {"mean": 2.15, "standard_deviation": 0.41, "sites": 6}, "notes_on_hse06": ["At all 6 sites the spin changes on the atoms beside the Cd, and hardly on the Cd itself."]}, {"charges": "0/−2", "above_valence_edge_in_hse06_ev": {"mean": 3.18, "standard_deviation": 0.35, "sites": 6}, "below_conduction_edge_in_hse06_ev": {"mean": 2.04, "standard_deviation": 0.4, "sites": 6}, "above_valence_edge_by_site_in_hse06_ev": [3.13, 2.92, 3.4, 3.14, 2.76, 3.74], "above_valence_edge_in_r2scan_ev": {"mean": 2.21, "standard_deviation": 0.33, "sites": 6}}], "vertical_levels": [{"from_charge": "−1", "to_charge": "0", "above_valence_edge_in_hse06_ev": {"mean": 0.93, "standard_deviation": 0.23, "sites": 5}, "below_conduction_edge_in_hse06_ev": {"mean": 4.31, "standard_deviation": 0.32, "sites": 5}, "above_valence_edge_by_site_in_hse06_ev": [0.62, 0.94, 1.09, null, 0.82, 1.19], "notes_on_hse06": ["At 1 of the 6 sites there is no value, as a carrier lay away from the defect, the orbital nearest the gap wasn't the defect's, the changed state wasn't found on it, or a calculation failed. Any mean leaves such sites out."]}, {"from_charge": "−1", "to_charge": "−2", "above_valence_edge_in_hse06_ev": {"mean": 5.0, "standard_deviation": 0.45, "sites": 6}, "below_conduction_edge_in_hse06_ev": {"mean": 0.22, "standard_deviation": 0.45, "sites": 6}, "above_valence_edge_by_site_in_hse06_ev": [5.26, 4.86, 4.69, 4.92, 4.51, 5.77], "notes_on_hse06": ["At 1 of the 6 sites it lies within the conduction band."]}, {"from_charge": "−2", "to_charge": "−1", "above_valence_edge_in_hse06_ev": {"mean": 1.81, "standard_deviation": 0.45, "sites": 6}, "below_conduction_edge_in_hse06_ev": {"mean": 3.41, "standard_deviation": 0.47, "sites": 6}, "above_valence_edge_by_site_in_hse06_ev": [1.53, 2.08, 2.06, 1.28, 1.48, 2.44]}], "states_in_hse06": [{"charge": "0", "sites_by_where_its_carriers_lie": {"on or beside the defect": 6}, "sites_where_it_is_the_lowest_of_the_charges_tried_somewhere_in_the_gap": 6, "sites_by_unpaired_electrons": {"0": 6}, "sites_with_a_new_bond_between_anions": {"O–O": 6}, "bonds_of_the_added_Cd": {"O": {"mean_number": 3.5, "mean_length_angstrom": 2.2}}, "formation_energy_in_r2scan_ev": null}, {"charge": "−1", "sites_by_where_its_carriers_lie": {"on or beside the defect": 6}, "sites_where_it_is_the_lowest_of_the_charges_tried_somewhere_in_the_gap": 1, "sites_by_unpaired_electrons": {"1": 6}, "sites_by_element_with_most_spin": {"O": 6}, "spin_on_the_added_Cd_where_the_state_has_unpaired_electrons": {"mean": 0.0, "standard_deviation": 0.0, "sites": 6}, "bonds_of_the_added_Cd": {"O": {"mean_number": 3.8, "mean_length_angstrom": 2.2}}, "formation_energy_in_r2scan_ev": null}, {"charge": "−2", "sites_where_it_is_the_lowest_of_the_charges_tried_somewhere_in_the_gap": 6, "sites_by_unpaired_electrons": {"0": 6}, "bonds_of_the_added_Cd": {"O": {"mean_number": 3.8, "mean_length_angstrom": 2.18}}, "formation_energy_in_r2scan_ev": null}], "film": {"cells": 6, "atoms_in_a_cell": {"Ge": 36, "O": 72}, "atoms_of_all_its_cells_by_number_of_bonds_in_r2scan": {"Ge": {"4": 215, "5": 1}, "O": {"2": 431, "3": 1}}, "density_in_r2scan_rvv10_g_per_cm3": 3.62, "static_dielectric_constant_in_r2scan": 5.36, "electronic_dielectric_constant_in_r2scan": 2.6, "gap_in_hse06_ev": 5.22, "gap_in_r2scan_ev": 3.94, "cells_found_to_trap_one_hole_stably_with_nothing_added_in_hse06": "6 of 6", "level_of_that_hole_above_valence_edge_in_hse06_ev": {"mean": 0.5, "standard_deviation": 0.11, "sites": 6}, "cells_found_to_trap_one_electron_stably_with_nothing_added_in_hse06": "1 of 6"}, "run_times": ["a batch of r²SCAN relaxations in our DFT code, 94 runs (108 atoms): 17 to 1,355 s each on 16 vCPUs (AMD EPYC, Intel Xeon).", "a batch of r²SCAN single points in our DFT code, 6 runs (108 atoms): 11 to 20 s each on 16 vCPUs (AMD EPYC).", "a batch of HSE06 relaxations in our DFT code, 42 runs (108 atoms): 128 to 3,317 s each on 16 vCPUs (AMD EPYC).", "a batch of HSE06 single points in our DFT code, 12 runs (108 atoms): 38 to 1,130 s each on 16 vCPUs (AMD EPYC).", "a further r²SCAN relaxation in our DFT code, 6 runs: 73 to 267 s each on 8 vCPUs (Intel Xeon).", "a further HSE06 relaxation in our DFT code, 6 runs: 244 to 817 s each on 8 vCPUs (Intel Xeon).", "a further HSE06 single point in our DFT code, 2 runs (108 atoms): 1,011 to 1,036 s each on 8 vCPUs (Intel Xeon)."]}